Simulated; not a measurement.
{"formula": "CsUVO6", "space_group": "P2_1/c", "property": "surface energy and band edges", "of": {"face": "(1 0 0)", "termination": "Cs, with O at 1.53 Å beneath it as cut"}, "method": {"name": "r²SCAN on a slab, with HSE06 for the band edges that are marked so", "program": "dft", "known_error": "In our tests on ten faces, ionisation energies were on average 0.4 eV off in HSE06 and 0.8 in r²SCAN, and up to 1.1 and 1.7 too low (MgO), and seven faces' affinities 0.3 and 0.4 eV off on average, and up to 0.9 and 1.2; the surface energy is untested."}, "notes": ["The cut isn't flat, but goes round some atoms.", "The cut breaks 22.5 Cs–O (3.06 to 3.57 Å) bonds per nm², for the two new faces together.", "The slab is bare and stoichiometric. A learned potential (PET-OMat) chose its cut and starting positions, from which r²SCAN relaxed it, with its middle held. A reconstruction may have been missed.", "The remaining notes are on the crystal's structure and ground state.", "Where empty 5f levels set the gap, that in r²SCAN can be far narrower than a hybrid functional's, and we haven't tested it against measurement.", "With spin–orbit coupling a gap in r²SCAN is usually too narrow, so it needn't be nearer the real one than the gap without."], "caution": "The crystal's structure or ground state is in some doubt; see the notes after the results.", "structure": {"cell": {"a": 7.443, "b": 8.424, "c": 10.529, "beta": 105.81}, "sites": [["Cs", "4e", 0.0378, 0.2306, 0.3641], ["U", "4e", 0.4873, 0.021, 0.1806], ["V", "4e", 0.3963, 0.6481, 0.9439], ["O", "4e", 0.1762, 0.6327, 0.9301], ["O", "4e", 0.2403, 0.0639, 0.1236], ["O", "4e", 0.2667, 0.023, 0.7613], ["O", "4e", 0.4234, 0.7091, 0.7841], ["O", "4e", 0.466, 0.0595, 0.3938], ["O", "4e", 0.4682, 0.6566, 0.5055]], "relaxed_in": "r²SCAN", "starting_structure": "a measured one from the Crystallography Open Database", "slab": {"atoms": 108, "thickness_A": 21.5, "surface_cell": {"a": 8.42, "b": 10.53, "gamma": 90.0}}}, "values": {"surface_energy_J_per_m2": 0.29, "ionisation_energy_eV": 4.77, "electron_affinity_eV": 2.34, "ionisation_energy_hse06_eV": 5.57, "electron_affinity_hse06_eV": 1.65, "gap_at_face_eV": 2.43, "tensile_surface_stress_averaged_over_directions_N_per_m": -0.5, "outer_atoms_move_out_from_slab_middle_A": {"Cs": -0.42}}, "ground_state": {"method": "r²SCAN", "program": "dft", "energy_above_hull_meV_per_atom": 0, "magnetic_order": "none"}, "notes_on_the_results": {"notes": ["The band edges in HSE06 rest on its gap for the crystal, of 3.91 eV. Spin–orbit coupling, which is left out, may narrow this gap, as it does those of UO₃'s forms by 0.4 to 1.0 eV (Wei et al., 2025). Without it, HSE06's gaps for four of those are 0.3 to 1.3 eV wider than the measured ones. A uranyl group also absorbs light from about 2.5 eV (Skrodzki et al., 2018, Sci. Rep. 8, 11629), by an excitation within the group, which a band gap leaves out.", "The values leave out spin–orbit coupling, which takes the crystal's gap from 2.43 to 2.06 eV, and can move both band edges.", "Another cut of this face gives 0.24 J/m².", "The remaining notes are on the crystal's structure and ground state.", "Learned potentials relaxed some other structures of this formula and put them higher, and DFT didn't calculate them, so one may still be lower.", "The ground state's band edges weren't searched for again with spin–orbit coupling, so its gap with that may be too wide."]}, "run_times": {"this_property": ["The learned potential PET-OMat, first guess at the structure, which DFT may not use (36 atoms): 10 s on 4 vCPUs (Intel Xeon).", "The learned potential PET-OMat, screening and relaxations of candidate slabs, 4 runs: from 3.6 min (at most 128 atoms, 1 face) to 15 min (at most 128 atoms, 14 faces) on 16 vCPUs, summing to 29 min.", "r²SCAN relaxation in a fixed cell, 12 runs (cell with vacuum): from 35 s (72 atoms, 4 k-points, 5 steps) to 4.2 min (180 atoms, 3 k-points, 8 steps) on 16 vCPUs (AMD EPYC), summing to 19 min.", "r²SCAN single point, 20 runs: from 11 s (36 atoms, 24 k-points) to 1.8 min (180 atoms, 3 k-points, cell with vacuum) on 16 vCPUs (AMD EPYC), summing to 15 min.", "r²SCAN single point (36 atoms, 21 k-points): 27 s on 4 vCPUs (AMD EPYC).", "r²SCAN single point with band energies, 6 runs (cell with vacuum): from 88 s (108 atoms, 6 k-points, bands at 14 k-points) to 4.1 min (180 atoms, 3 k-points, bands at 11 k-points) on 16 vCPUs (AMD EPYC), summing to 16 min.", "r²SCAN single point with band energies, 2 runs (36 atoms, bands at 1 k-point): 19 s (12 k-points) and 21 s (18 k-points) on 4 vCPUs (AMD EPYC).", "HSE06 single point with band energies (36 atoms, 18 k-points, bands at 1 k-point): 3.7 min on 32 vCPUs (AMD EPYC).", "HSE06 single point, 6 runs (cell with vacuum): from 30 min (72 atoms, 4 k-points) to 1.8 h (108 atoms, 2 k-points) on 32 vCPUs, summing to 5.7 h.", "Together these used 204 vCPU-hours.", "These runs were for 6 cuts of its faces together."]}}